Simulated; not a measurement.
{"title": "CBr₄(g) → CBr₃* + Br*, at two bonded surface atoms (bare Ga and bare As) on GaAs(110)", "sort": "dissociative adsorption", "process": "epitaxy on GaAs from the vapour, or its doping, pretreatment or contamination", "equation": "CBr₄(g) → CBr₃* + Br*", "surface": "GaAs(110): unreconstructed, and the face of cleavage rather than the usual one of growth. It is clean. The site is two bonded surface atoms (Ga and As), which are bare. In the equation, * marks a group on the surface.", "molecules": ["carbon tetrabromide"], "series": [{"series": "dissociative adsorption, as the face changes (reaction: CBr₄(g) → CBr₃* + Br*; crystal: GaAs; cover of the other sites: none)", "what_changes": "the face", "here": "(110), at two bonded surface atoms (bare Ga and bare As)"}, {"series": "dissociative adsorption, as the reaction changes (crystal: GaAs; face: (110); cover of the other sites: none; at two bonded surface atoms (bare Ga and bare As))", "what_changes": "the reaction", "here": "CBr₄(g) → CBr₃* + Br*"}, {"series": "dissociative adsorption, as the crystal changes (reaction: CBr₄(g) → CBr₃* + Br*; face: (110); cover of the other sites: none; site: two bonded surface atoms)", "what_changes": "the crystal", "here": "GaAs, at two bonded surface atoms (bare Ga and bare As)"}, {"series": "dissociative adsorption, as the site changes (reaction: CBr₄(g) → CBr₃* + Br*; crystal: GaAs; face: (110); cover of the other sites: none)", "what_changes": "the site", "here": "at two bonded surface atoms (bare Ga and bare As)"}], "method": {"slab": "The slab has 5 atomic layers, and was built at the bulk's r²SCAN+rVV10 lattice constants. Its lowest layer is held, as is the underside's ending of H. The top's reconstruction and cover were chosen, and weren't tested against others. For this record DFT relaxed all but the 24 held atoms of the slab's 72 (Ga₃₀As₃₀H₁₂), in a periodic cell of 11.98 by 11.30 Å at 90° (1.35 nm²) that is 27.5 Å high.", "dft": "Plane-wave PAW DFT in our DFT code, with a cutoff of 510 eV (around which the plane waves fade out), a 2×2 mesh of k-points shifted from Γ by 0.5 and 0.5 of a step, Gaussian smearing of 0.02 eV and a dipole correction. Each gas is one molecule in a box, at the same cutoff. Structures were converged on r²SCAN+rVV10's own forces, to 0.03 eV/Å unless a doubt says otherwise, by our optimiser, in which a learned potential only chooses the next point. Each energy is then a single point with a search for lower electronic states, magnetic ones included. The values in HSE06-D3(BJ), rev-vdW-DF2, RPBE and ωB97M-V are such single points on r²SCAN+rVV10's structures, and not those methods' own minima or saddles. RPBE has no dispersion term, so can put a state that dispersion binds, as it does a large adsorbed molecule, far too high.", "search": "Paths were searched with the potential PET-MAD (PET-MAD-S 1.6, learned from r²SCAN without spin), with D3(BJ) added. From 2 choices of reacting atoms it relaxed 282 poses with the bonds half made, tried to climb from 1 of them to saddles, and drove the bonds from 30 other starts, and found 3 paths, repeats included. The choices were of these sorts: CBr₃ goes to the Ga atom and Br to the As atom; CBr₃ goes to the As atom and Br to the Ga atom. One of the lowest paths was then tried in DFT. A path, or another reaction altogether, may exist.", "zero_point_terms": "They are harmonic, from the vibrations of 11 atoms at and around the reacting bonds, with all the others held. Each is for r²SCAN+rVV10's own states, and needn't suit a method whose value is between others.", "warnings": "The optimiser's points go through the program's interface for dynamics, which can warn of a trajectory's energy whenever the search jumps to an unrelated structure. A real change of electronic state at a given structure shows against its single point, and is then listed as a doubt."}, "known_errors": ["This sort of step missed our check against measurements. Against 3 measured activation energies of hydrides' and HCl's sticking on Si(001) and Ge(001), with zero-point terms added and the lowest of our mechanisms for each, r²SCAN+rVV10 was off by 0.33 eV on average (98% of their mean size), and too low in each. On the same structures the error was 0.26 eV (77%) in HSE06-D3(BJ), 0.21 eV (62%) in rev-vdW-DF2, 0.19 eV (57%) in RPBE. An apparent activation energy of sticking is only a rough measure of the saddle's energy from the gas.", "In 94 random steps of this kind, a second search with two to four times the tries found a path more than 0.1 eV lower, or one with no barrier, in 6, where barriers averaged 1.0 eV. Six slower ones hadn't ended, and neither search can find a mechanism that wasn't among its routes.", "On our structures, mostly of non-metals, VASP's single points repeated 133 of r²SCAN+rVV10's barriers to 0.008 eV on average (1% of their mean size), and 159 reaction energies to 0.012 eV (1%). A finer k-mesh moved such values by under 0.01 eV on average (under 1%), and by 0.17 eV at most.", "Energies are electronic ones, extrapolated to no smearing, with no zero-point, thermal or entropy terms and no spin–orbit coupling. They hold for this slab and coverage, and the slab's size wasn't varied for this case."], "reacting_bonds": {"where_the_product's_search_began": "CBr₃ goes to the As atom and Br to the Ga atom", "bonds_to_form": ["C73–As2", "Br74–Ga5"], "bonds_to_break": ["C73–Br74"]}, "outcome": "No path for this step was found, so the barrier is unknown. One search ended thus: “It reacted in another way first.” The product is the lowest that a separate search with the potential found, relaxed by DFT.", "values": [{"quantity": "barrier", "definition": "No path was found.", "eV": null}, {"quantity": "adsorption energy", "definition": "The energy of the adsorbed complex less that of the reactants apart. It's negative where the gas binds, before it reacts. Only places near the reacting sites were searched.", "eV": {"r²SCAN+rVV10": -0.65, "HSE06-D3(BJ)": -0.85, "rev-vdW-DF2": -0.55, "RPBE": 0.42}, "agreement": "The slab's 3 methods with dispersion agree on the sign, and span 0.30 eV, or 46% of r²SCAN+rVV10's value. RPBE, without dispersion, has the opposite sign to r²SCAN+rVV10.", "zero_point_term_to_add_eV": {"r²SCAN+rVV10": 0.01}}, {"quantity": "reaction energy", "definition": "The energy of the surface after the step less that of the reactants apart. It's negative where the step releases energy.", "eV": {"r²SCAN+rVV10": -2.37, "HSE06-D3(BJ)": -2.69, "rev-vdW-DF2": -2.1, "RPBE": -0.82, "ωB97M-V": -2.44}, "agreement": "The slab's 4 methods with dispersion agree on the sign, and span 0.59 eV, or 25% of r²SCAN+rVV10's value. RPBE, without dispersion, has the same sign as r²SCAN+rVV10.", "zero_point_term_to_add_eV": {"r²SCAN+rVV10": 0.01}}], "states": {"about": "All of these are r²SCAN+rVV10's, unless a key names another method. An atom's number is its place in the cell, and a bonded neighbour is any atom within about 1.3 times the sum of the covalent radii, which at a saddle can be a mere contact. Energies count from the surface before the step, with any arriving gas far away. A slab's gap and edges are those of the whole thin slab at its k-points, surface states and underside included, so they aren't the material's own. Those points omit Γ, so they can overstate even the slab's gap, and serve only to compare states. Where a molecule has no bound empty level, its LUMO is a state of its box. The dipole is the whole cell's, and is positive where its positive end is on top.", "in_order": [{"state": "the surface before the step", "is": "a minimum", "bonded_neighbours_Å": {"As2": "Ga5 2.42, Ga4 2.42, Ga14 2.47", "Ga5": "As17 2.41, As2 2.42, As3 2.42"}, "bader_charges_e": {"As2": -0.63, "Ga5": 0.68}, "gap_eV": {"r²SCAN+rVV10": 1.73, "HSE06-D3(BJ)": 2.11}, "band_edges_from_the_vacuum_eV": {"r²SCAN+rVV10": {"highest_filled": -5.48, "lowest_empty": -3.75}, "HSE06-D3(BJ)": {"highest_filled": -5.66, "lowest_empty": -3.54}}, "dipole_e_Å": -0.12}, {"state": "the arriving gas", "is": "a molecule of CBr₄", "lengths_Å": {"C73–Br74": 1.94}, "bonded_neighbours_Å": {"C73": "Br74 1.94, Br75 1.94, Br77 1.94, Br76 1.94", "Br74": "C73 1.94"}, "bader_charges_e": {"C73": -0.02, "Br74": 0.01}, "homo_lumo_gap_eV": {"r²SCAN+rVV10": 3.76, "HSE06-D3(BJ)": 4.81}}, {"state": "the adsorbed complex", "is": "a minimum off the path, the lowest that was found with the gas whole, which may lie at another site", "energy_eV": -0.65, "lengths_Å": {"C73–Br74": 1.93, "Br75–Ga11": 3.0, "Br77–Ga10": 3.02}, "bonded_neighbours_Å": {"Ga10": "As8 2.42, As22 2.43, As7 2.43", "Ga11": "As8 2.42, As23 2.43, As9 2.43, Br75 3.00", "C73": "Br76 1.92, Br74 1.93, Br77 1.98, Br75 1.98", "Br74": "C73 1.93", "Br75": "C73 1.98, Ga11 3.00", "Br77": "C73 1.98"}, "bader_charges_e": {"Ga10": 0.7, "Ga11": 0.7, "C73": -0.02, "Br74": 0.03, "Br75": -0.03, "Br77": -0.03, "sum over the atoms from the gas": -0.01}, "gap_eV": {"r²SCAN+rVV10": 1.07, "HSE06-D3(BJ)": 1.71}, "dipole_e_Å": 0.22, "other_bonds_since_the_reactants": "Ga11–Br75 formed"}, {"state": "the surface after the step", "is": "a minimum", "energy_eV": -2.37, "lengths_Å": {"C73–As2": 2.02, "Br74–Ga5": 2.33, "C73–Br74": 4.43}, "bonded_neighbours_Å": {"As2": "C73 2.02, Ga4 2.46, Ga14 2.48, Ga5 2.59", "Ga5": "Br74 2.33, As3 2.42, As17 2.46, As2 2.59", "C73": "Br77 1.94, Br76 1.96, Br75 2.01, As2 2.02", "Br74": "Ga5 2.33"}, "bader_charges_e": {"As2": -0.19, "Ga5": 0.91, "C73": -0.24, "Br74": -0.56, "sum over the atoms from the gas": -0.93}, "gap_eV": {"r²SCAN+rVV10": 1.43, "HSE06-D3(BJ)": 2.0}, "band_edges_from_the_vacuum_eV": {"r²SCAN+rVV10": {"highest_filled": -5.52, "lowest_empty": -4.1}, "HSE06-D3(BJ)": {"highest_filled": -5.72, "lowest_empty": -3.72}}, "dipole_e_Å": -0.17, "other_bonds_since_the_reactants": "Ga10–Br75 formed"}]}, "structures": {"about": "Positions in Å of the reacting groups and the atoms that hold them, with the vacuum along +z. The slab is periodic in its plane, so two bonded atoms may be printed a cell apart. The minima and saddles are r²SCAN+rVV10's.", "the surface before the step": "As2 3.99 1.15 15.49; As3 7.98 1.15 15.49; Ga4 1.99 2.34 14.82; Ga5 5.98 2.34 14.82; Ga10 1.99 -3.31 14.82; Ga14 4.00 -0.06 13.33; As17 5.99 4.17 13.25", "the surface after the step": "As2 3.98 1.33 15.18; As3 8.04 1.10 15.50; Ga4 1.79 2.40 14.84; Ga5 6.20 2.67 15.29; Ga10 2.06 -3.21 14.87; Ga14 4.00 -0.17 13.19; As17 5.99 4.11 13.31; C73 3.82 0.18 16.84; Br74 6.06 3.99 17.20; Br75 2.28 -1.12 16.89; Br76 5.47 -0.85 17.11; Br77 3.55 1.35 18.35"}, "run_times": ["relaxations with the learned potential PET-MAD and D3(BJ) (72 atoms): 32 s on 8 vCPUs (AMD EPYC).", "search for the step's paths with the learned potential PET-MAD and D3(BJ), 2 runs (77 atoms): 2,973 to 3,241 s each on 16 vCPUs (AMD EPYC, Intel Xeon).", "search for the lowest product with the learned potential PET-MAD and D3(BJ) (77 atoms): 144 s on 16 vCPUs (Intel Xeon).", "r²SCAN+rVV10 relaxation in our DFT code, with the learned potential PET-MAD choosing the steps, 7 runs (72 to 77 atoms): 54 to 309 s each on 16 vCPUs (AMD EPYC, Intel Xeon).", "r²SCAN+rVV10 single point in our DFT code, with a search for lower electronic states, 7 runs (72 to 77 atoms): 107 to 216 s each on 16 vCPUs (AMD EPYC, Intel Xeon).", "r²SCAN+rVV10 relaxation of a molecule in our DFT code, with the learned potential PET-MAD choosing the steps (5 atoms): 15 s on 8 vCPUs (AMD EPYC).", "r²SCAN+rVV10 single point of a molecule in our DFT code, with a search for lower electronic states (5 atoms): 13 s on 8 vCPUs (AMD EPYC).", "rev-vdW-DF2 single point of a molecule in our DFT code, with a search for lower electronic states (5 atoms): 54 s on 8 vCPUs (Intel Xeon).", "RPBE single point of a molecule in our DFT code, with a search for lower electronic states (5 atoms): 26 s on 8 vCPUs (Intel Xeon).", "HSE06-D3(BJ) single point of a molecule in our DFT code, with a search for lower electronic states (5 atoms): 25 s on 8 vCPUs (AMD EPYC 9755).", "ωB97M-V single point of a molecule in our DFT code, with a search for lower electronic states (5 atoms): 89 s on 8 vCPUs (AMD EPYC 9755).", "rev-vdW-DF2 single point in our DFT code, with a search for lower electronic states, 5 runs (72 to 77 atoms): 97 to 1,111 s each on 16 vCPUs (AMD EPYC, Intel Xeon).", "RPBE single point in our DFT code, with a search for lower electronic states, 5 runs (72 to 77 atoms): 56 to 396 s each on 16 vCPUs (AMD EPYC, AMD EPYC 9755, Intel Xeon).", "HSE06-D3(BJ) single point in our DFT code, with a search for lower electronic states, 4 runs (72 to 77 atoms): 828 to 1,238 s each on 16 vCPUs (AMD EPYC, Intel Xeon).", "ωB97M-V single point in our DFT code, with a search for lower electronic states, 3 runs (72 to 77 atoms): 2,926 to 4,940 s each on 16 vCPUs (AMD EPYC, Intel Xeon).", "r²SCAN+rVV10 force constants by finite differences in our DFT code, 5 runs (72 to 77 atoms): 669 to 2,837 s each on 16 vCPUs (AMD EPYC, Intel Xeon).", "r²SCAN+rVV10 force constants by finite differences in our DFT code (5 atoms): 112 s on 8 vCPUs (AMD EPYC 9755).", "r²SCAN+rVV10 search for saddles and their ends in our DFT code, with the learned potential PET-MAD choosing the steps (77 atoms): 1,779 s on 16 vCPUs (AMD EPYC).", "HSE06-D3(BJ) single point in our DFT code, with a search for lower electronic states (72 atoms): 21 s on one H200.", "ωB97M-V single point in our DFT code, with a search for lower electronic states (72 atoms): 57 s on one H200."]}